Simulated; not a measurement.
{"formula": "BaNiPdO4", "space_group": "Imma", "property": "surface energy and band edges", "of": {"face": "(2 1 1)", "terminations": ["Pd, with 2 O at 0.48 Å beneath it as cut", "2 O, with O at 0.23 Å beneath it as cut"]}, "method": {"name": "r²SCAN+U (U = 2.4 eV on Ni) on a slab, with HSE06 for the band edges that are marked so", "program": "dft"}, "notes": ["The cut breaks 7.0 Pd–O (2.03 to 2.04 Å), 5.6 Ni–O (2.12 Å) and 2.8 Ba–O (2.45 Å) bonds per nm², for the two new faces together.", "The slab's two sides differ, so its energy and stress are their means, and any pair of numbers is in the order of the terminations.", "With a U, the d or f electrons at a face may have several states, and no other was sought.", "The slab is bare and stoichiometric. A learned potential (PET-OMat) chose its cut and starting positions, from which r²SCAN+U relaxed it, with its middle held.", "The remaining notes are on the crystal's structure and ground state.", "In our tests on oxides of divalent Mn or Ni, the gap in r²SCAN with a U was mostly too narrow, by up to 1.8 eV.", "r²SCAN+U can choose the wrong magnetic order, or give one to a crystal that really has none."], "caution": "Some of these results are doubtful; see the notes after them.", "structure": {"cell": {"a": 6.267, "b": 6.24, "c": 9.9}, "sites": [["Ba", "4e", 0, 0.25, 0.6343], ["Ni", "4c", 0.25, 0.25, 0.25], ["Pd", "4a", 0, 0, 0], ["O", "8h", 0, 0.0336, 0.2052], ["O", "8i", 0.2035, 0.25, 0.0264]], "relaxed_in": "r²SCAN+U (U = 2.4 eV on Ni)", "starting_structure": "a calculated one from the Alexandria database", "slab": {"atoms": 84, "thickness_A": 16.2, "surface_cell": {"a": 6.64, "b": 11.04, "gamma": 101.4}}}, "values": {"mean_surface_energy_J_per_m2": null, "ionisation_energy_eV": null, "electron_affinity_eV": null}, "ground_state": {"method": "r²SCAN+U", "program": "dft", "energy_above_hull_meV_per_atom": 206, "magnetic_order": "ferromagnetic", "kind_of_order_is_decided_in_this_method": false}, "notes_on_the_results": {"notes": ["The slab, or the cell that it's set against, may not have kept the crystal's state of spins and orbitals, since the slab has under a quarter of that cell's gap. So its figures are unreliable, and none is given as a value.", "The remaining notes are on the crystal's structure and ground state.", "The magnetic order is undecided, since the lowest states are too close to rank with confidence.", "The gap depends on the order: in r²SCAN+U and on the same k-points, another state, with opposed spins and no net moment, has a gap that is 0.21 eV wider."], "on_the_method": {"known_error": "None applies, since it gives no value."}}, "run_times": {"this_property": ["The learned potential PET-OMat, first guess at the structure, which DFT may not use (14 atoms): 9 s on 4 vCPUs (AMD EPYC).", "The learned potential PET-OMat, screening and relaxations of candidate slabs, 3 runs (at most 96 atoms): from 2.2 min (1 face) to 11 min (12 faces) on 16 vCPUs, summing to 17 min.", "r²SCAN+U single point, 22 runs (spin-polarised): from 24 s (28 atoms, 96 k-points) to 23 min (84 atoms, 45 k-points, cell with vacuum) on 16 vCPUs, summing to 2.1 h.", "r²SCAN+U single point, 2 runs (140 atoms, 45 k-points, spin-polarised, cell with vacuum): 23 to 50 min each on 32 vCPUs (Intel Xeon).", "r²SCAN+U relaxation in a fixed cell, 11 runs (spin-polarised, cell with vacuum): from 2.2 min (56 atoms, 8 k-points, 6 steps) to 24 min (140 atoms, 9 k-points, 11 steps) on 16 vCPUs, summing to 1.9 h.", "r²SCAN+U relaxation in a fixed cell (140 atoms, 18 k-points, spin-polarised, cell with vacuum, 18 steps): 35 min on 32 vCPUs (Intel Xeon).", "r²SCAN+U single point with band energies (140 atoms, 45 k-points, bands at 17 k-points, spin-polarised, cell with vacuum): 57 min on 32 vCPUs (Intel Xeon).", "r²SCAN+U single point with band energies, 3 runs (spin-polarised, cell with vacuum): from 3.9 min to 13 min (both of those: 84 atoms, 15 k-points, bands at 17 k-points) on 16 vCPUs, summing to 26 min.", "r²SCAN+U single point with band energies, 2 runs (14 atoms, bands at 1 k-point, spin-polarised): 22 s (48 k-points) and 36 s (5×5×5 k-mesh) on 4 vCPUs (Intel Xeon).", "HSE06 single point with band energies (14 atoms, 48 k-points, bands at 4 k-points, spin-polarised): 57 s on 16 vCPUs (Intel Xeon).", "HSE06 single point, 3 runs (spin-polarised, cell with vacuum): from 5.7 min (56 atoms, 6 k-points) to 17 min (56 atoms, 8 k-points) on 16 vCPUs (AMD EPYC), summing to 30 min.", "HSE06 single point, unfinished (56 atoms, 6 k-points, spin-polarised, cell with vacuum): 5.0 h on 16 vCPUs (AMD EPYC).", "Together these used 252 vCPU-hours.", "These runs were for 5 cuts of its faces together."]}}